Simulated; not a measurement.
{"formula": "Ta12WO33", "space_group": "C2", "property": "spontaneous polarisation and its reversal", "method": {"name": "r²SCAN, by the Berry phase along a path from a relaxed non-polar structure, at 0 K", "program": "The DFT code, with our own scripts for that structure, the path, the branch and the barrier", "known_error": "In our tests on 22 ferroelectric phases, the polarisation at 0 K was typically 28% from the one measured at finite temperature and usually too high, by half or more in all five with barriers under 5 meV per atom. At worst it was 6.6 times the measured one in SrBi₂Ta₂O₉ and 3.5 times in Sn₂P₂S₆, or 1.9 and 2.3 times other published values, which we took up only after seeing those misses. No measurement tests the barrier or the field."}, "notes": ["The polarisation by this route is the change from the reference, a non-polar structure halfway to the reversed crystal, on the one branch that the Berry phase follows over 6 points of a path from there to the crystal, which are interpolated and not relaxed. It is the charge that this route carries, and one that moves other atoms, or turns whole molecules, can give another size or the opposite sign.", "The reference was relaxed with its symmetry held, and is given with its own axes, origin and order of sites.", "The shifts of the crystal's sites run from the reference to the crystal, and are measured from the mean of the O atoms.", "The reference is the top of the path. Another route could be easier.", "The ideal field comes from the path's steepest slope of the energy against the polarisation, with the whole crystal turning over at once. Real crystals switch at far lower fields, by moving the walls between domains, if they don't break down first.", "Of three far references that were found, DFT was given only the two that a learned potential, PET-OMat, chose after relaxing each itself. No value here is the potential's.", "References were sought only in the crystal's primitive cell. An antipolar order that needs a larger cell wasn't tried, and could lie far lower, even below the crystal.", "The values leave out spin–orbit coupling.", "The remaining notes are on the crystal's structure and ground state.", "The gap in r²SCAN is typically 20 to 30% too narrow, by our tests."], "caution": "Some of these results are doubtful; see the notes after them.", "structure": {"cell": {"a": 22.39, "b": 3.821, "c": 17.808, "beta": 123.43}, "sites": [["Ta", "4c", 0.0348, -0.001, 0.2861], ["Ta", "4c", 0.0831, 0.0014, 0.6192], ["Ta", "4c", 0.1306, 0.4962, 0.2325], ["Ta", "4c", 0.1339, 0.0076, 0.9549], ["Ta", "4c", 0.2015, 1, 0.5261], ["Ta", "4c", 0.2473, 0.5043, 0.1374], ["W", "2a", 0, 0.7537, 0], ["O", "2b", 0, 0.0017, 0.5], ["O", "4c", 0.0242, 1, 0.6737], ["O", "4c", 0.0341, 0.4984, 0.0986], ["O", "4c", 0.0492, 0.0017, 0.8442], ["O", "4c", 0.0504, 0.4991, 0.2696], ["O", "4c", 0.0721, 0.0049, 0.0132], ["O", "4c", 0.0899, 0.5013, 0.631], ["O", "4c", 0.1058, 0.9982, 0.2309], ["O", "4c", 0.1224, -0.0005, 0.4029], ["O", "4c", 0.1473, 1.0006, 0.5739], ["O", "4c", 0.1493, 0.5053, 0.9905], ["O", "4c", 0.1751, 0.0027, 0.7498], ["O", "4c", 0.1788, 0.5026, 0.1752], ["O", "4c", 0.197, 0.0043, 0.9183], ["O", "4c", 0.2075, 0.4991, 0.3493], ["O", "4c", 0.2218, 0.4998, 0.5188], ["O", "4c", 0.2233, 0.0045, 0.1014]], "relaxed_in": "r²SCAN", "starting_structure": "a guess, made by putting other elements into another crystal's structure, and relaxing or resizing it with learned potentials"}, "values": {"spontaneous_polarisation_μC_per_cm2": null, "switching_barrier_upper_bound_meV_per_atom": 83.6, "polar_well_depth_upper_bound_meV_per_atom": 83.6, "ideal_switching_field_upper_bound_MV_per_cm": 127, "polarisation_by_this_route_μC_per_cm2": 14.4, "its_components_along_the_axes_μC_per_cm2": {"b": -14.4}, "quanta_between_branches_μC_per_cm2": {"b": 9.6}, "shifts_along_the_polarisation_Å": {"Ta1": 0.01, "Ta2": 0.0, "Ta3": 0.02, "Ta4": -0.02, "Ta5": 0.01, "Ta6": -0.01, "W": 0.95, "O1": 0.0, "O2": 0.01, "O3": 0.01, "O4": 0.0, "O5": 0.01, "O6": -0.01, "O7": 0.0, "O8": 0.01, "O9": 0.01, "O10": 0.0, "O11": -0.02, "O12": 0.0, "O13": 0.0, "O14": -0.01, "O15": 0.01, "O16": 0.01, "O17": -0.01}, "reference_band_gap_eV": 0.81, "reference_energy_above_the_crystal_meV_per_atom": 83.6, "reference_structure": {"space_group": "C2/m", "cell": {"a": 22.945, "b": 3.746, "c": 17.762, "beta": 124.53}, "sites": [["Ta", "4i", 0.0355, 0, 0.2903], ["Ta", "4i", 0.0839, 0, 0.6196], ["Ta", "4i", 0.1362, 0, 0.9501], ["Ta", "4i", 0.2042, 0, 0.5325], ["Ta", "4i", 0.2538, 0, 0.8622], ["Ta", "4i", 0.3751, 0, 0.7792], ["W", "2a", 0, 0, 0], ["O", "2c", 0, 0, 0.5], ["O", "4i", 0.0211, 0, 0.669], ["O", "4i", 0.0498, 0, 0.8405], ["O", "4i", 0.0834, 0, 0.0141], ["O", "4i", 0.0962, 0, 0.2135], ["O", "4i", 0.1253, 0, 0.4055], ["O", "4i", 0.1471, 0, 0.5743], ["O", "4i", 0.1772, 0, 0.7466], ["O", "4i", 0.1967, 0, 0.9125], ["O", "4i", 0.2239, 0, 0.1002], ["O", "4i", 0.2753, 0, 0.4774], ["O", "4i", 0.2969, 0, 0.6584], ["O", "4i", 0.3232, 0, 0.8291], ["O", "4i", 0.3464, 0, 0.012], ["O", "4i", 0.4107, 0, 0.3632], ["O", "4i", 0.4486, 0, 0.7307], ["O", "4i", 0.4692, 0, 0.9198]]}}, "ground_state": {"method": "r²SCAN", "program": "dft", "energy_above_hull_meV_per_atom": 0, "magnetic_order": "none"}, "notes_on_the_results": {"notes": ["The polarisation is given as this route's and not as the crystal's, since the route carries so little charge for its barrier that a field is unlikely to drive it.", "The path has a gap at every point that was calculated.", "The search went on to far references, which take a large shear, or a shift of over 1.2 Å for some atom or 0.56 Å as a root mean square. Their paths' values are printed only for comparison, since a real crystal may well not switch by so long a route.", "A far one, in space group F222, lies 268 meV per atom above the crystal. Its unrelaxed path's barrier is 523 meV per atom, and it carries 0.0 μC/cm².", "A far one, in space group I222, lies 286 meV per atom above the crystal. Its unrelaxed path's barrier is 1343 meV per atom, and it carries 33.7 μC/cm²."]}, "run_times": {"this_property": ["r²SCAN relaxation, 7 runs (46 atoms): from 20 s (24 k-points, 2 steps) to 2.0 min (24 k-points, 16 steps) on 16 vCPUs (AMD EPYC), summing to 7.0 min.", "r²SCAN single point, 2 runs (46 atoms, 80 k-points): 31 to 40 s each on 16 vCPUs (AMD EPYC).", "r²SCAN single point with band energies, 7 runs (46 atoms): from 30 s (54 k-points, bands at 38 k-points) to 92 s (45 k-points, bands at 72 k-points) on 16 vCPUs (AMD EPYC), summing to 5.4 min.", "r²SCAN single point with Berry-phase polarisation, 22 runs (46 atoms, 7×7×7 k-mesh): 8.1 to 18 min each on 32 vCPUs, summing to 4.4 h.", "r²SCAN single point with Berry-phase polarisation, 16 runs (46 atoms, 7×7×7 k-mesh): 9.5 to 18 min each on 16 vCPUs (AMD EPYC), summing to 3.7 h.", "The learned potential PET-OMat, screening of polarisation-switching paths (46 atoms, 3 paths): 36 s on 4 vCPUs (AMD EPYC).", "Together these used 203 vCPU-hours."]}}